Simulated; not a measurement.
{"step": "MoO2(acac)2* + O* → MoO2(acac)* + CH3C(O)2CHC(CH3)O*", "covered_by": "O*, 8 in the cell, or 4.6 a nm²", "abbreviations": {"acac": "acetylacetonate, C5H7O2"}, "face": "Mo(110)", "about": "Part of a network of reactions for the thermal atomic layer deposition of Mo on itself. The slab was cut from the crystal at rev-vdW-DF2's lattice (a = 3.149 Å), and is 6.7 Å thick, with its lowest 50% of atoms held. In rev-vdW-DF2's tests of this slab with Cl, CO and an adatom, a finer k-mesh than the energies' moved an energy of adsorption by up to 0.03 eV (1.5%), a wider cell (where the site was the same) by 0.02 eV (0.8%), and more held layers by 0.02 eV (0.9%), where the percentages are of those energies' mean size. ", "method": "Plane-wave PAW DFT in our DFT code. rev-vdW-DF2 made the structures and vibrations, from starts that learned potentials proposed, and r²SCAN+rVV10, optB88-vdW and RPBE are single points on those structures. optB88-vdW is close kin to rev-vdW-DF2, so their agreement shows little. RPBE has no dispersion, so it binds large fragments too weakly, to the slab and to each other. A star marks what is adsorbed. Energies are electronic, with no zero-point energy unless they say so. PET-MAD ran with D3 dispersion. The slab is Mo100, with its lowest 50 atoms held, in a cell of 1.75 nm² by 27.5 Å, with a dipole correction. Its k-mesh is 2×2 shifted for structures and 3×3 for energies, which are extrapolated from a Gaussian smearing of 0.2 eV. Each energy had a search for lower electronic states. rev-vdW-DF2's also tested for a magnet, and the other methods have spin only where it found one. In a bond or a structure the slab's atoms are marked (s) and the layer's (l), and z is from the slab's highest atom under the layer alone. Atoms count as bonded within 1.22 times the sum of their covalent radii plus 0.1 Å, and hollows of different stacking aren't told apart. Wavenumbers are with the slab held still, so by the reduced mass the stretch of a bond to one of its atoms is too low, by up to about half where that atom is much the lighter. The layer is held still too, so the stretch of a heavy atom's bond to one of its light atoms can be several times too low. The layer's copies are spectators, and whatever the equation names is added to them. Every structure has that same count, which stay whole on the slab but are arranged anew, and its energy is taken against the layer alone, as its own search arranged it, which needn't be the lowest way. What is added can squeeze the spectators into the rest of a small cell, which can cost more than on a wide face at this coverage. Only a metal atom that is added, bare or in a complex, may bond to spectators, and not if one of its ligands is their like. Any other bond to one counts as another species, and so as another step. Whether such a layer would form, or last at a process's temperature, isn't tested here. Each reactant and product is at its lowest found, in a cell of its own with the whole layer. But MoO2(acac)2* was sought by landing the free molecule, so a lower form may lie behind a barrier. A path may pass through such a form, and the values still count from the given one.", "the_layer_alone_in_rev-vdW-DF2": {"copies_by_their_bonds": {"O to 3 Mo": 8}}, "search": "The learned potential PET-MAD began 64 scans, tried tops in 64 further arrangements of the spectators, and refined the lowest. DFT tried 4 of its lowest paths, and a lower one may exist. Moves between sites, of the spectators too, are taken to be faster than the step.", "known_errors": ["Against 15 barriers of small molecules on Ru, Rh, Ir and NiAl, derived from measurements (three are those of functionals that match molecular beams, one of them RPBE), the mean absolute error was 0.41 eV (46% of the mean size) in rev-vdW-DF2, 0.50 (55%) in r²SCAN+rVV10, 0.35 (39%) in optB88-vdW and 0.16 (18%) in RPBE. On average rev-vdW-DF2 put the 7 from the gas 0.56 eV (77%) too low, the 5 splittings on the surface 0.29 eV (31%) too low and the 3 recombinations 0.28 eV (22%) too high. In rev-vdW-DF2, 29 differences between them of over 0.2 eV (0.87 on average) were 58% off, and 86% had the right sign. So rev-vdW-DF2 missed our pass mark (0.2 eV and 25%, with differences under 50% off and 85% right in sign). RPBE met it. Trends between faces are barely tested. No measured case had a halogen, a precursor or a large ligand, or was on Mo or a silicide.", "In all 26 whole reactions that were checked against tabulated enthalpies (of metal halides, carbonyls and RuO₄), all four methods put the way from the gaseous precursor to the film too far uphill, by a mean 1.6 to 1.9 eV a molecule (47% to 57% of the mean size). Their spread doesn't show this error, and how it's shared among the steps is unknown.", "That check is of clean faces. Among spectators only two values were checked, water's binding among O on Ru and CO's barrier to burning among O on Rh (with 0.44 of a layer, against the measured 0.5), and the mean absolute error was 0.18 eV (20% of the mean size) in rev-vdW-DF2, 0.33 (37%) in r²SCAN+rVV10, 0.18 (21%) in optB88-vdW and 0.27 (30%) in RPBE. These are too few for a pass.", "A lower arrangement may exist. A fragment that is no step's reactant has seldom had such a start.", "Of 161 random states and tops on covered faces, a search twice as long from another seed found one lower by over 0.1 eV for 29 (18%), by 1.12 eV at most, and only a higher one for 25. It found one for 1 of the 2 that had none.", "In 14 random cases with no spin in the narrower cells, VASP's r²SCAN+rVV10 gave the saddles' heights over their two ends within 0.008 eV of this program's on average (1.0% of their mean size), and 0.04 eV at worst."], "outcome": "On the lowest proposed path DFT couldn't converge this step's saddle, so the barrier is only an estimate, which may be too high or too low. The top is no stationary point: DFT relaxed it with its reacting coordinates held where PET-MAD's path was highest, and with springs on any other bond within the adsorbate that was about to part. Its distances from the slab were held too, as a first relaxation slid away from that point or was otherwise unsound. ", "top_above_the_reactants_eV": {"clean": {"r²SCAN+rVV10": 1.71, "optB88-vdW": 1.65, "RPBE": 1.69}}, "in_rev-vdW-DF2": {"apart": {"MoO2(acac)2*": "Mo to 4 Mo; C to 1 Mo (×2); C to 3 Mo; H to 1 Mo; O to 1 Mo; O to 3 Mo (×2)", "O*": "O to 3 Mo"}, "at_the_top": {"bonds_to_the_slab_Å": {"Mo1–Mo(s)": [2.69, 3.45], "C6–Mo(s)": [2.55], "O7–Mo(s)": [2.17, 2.24], "C8–Mo(s)": [2.4], "C10–Mo(s)": [2.4], "O21–Mo(s)": [2.15], "O30–Mo(s)": [2.05, 2.09, 2.12], "O32–Mo(s)": [2.01, 2.01, 2.1]}, "own_bonds_Å": {"C2–C6": 1.49, "C6–O7": 1.35, "C6–C8": 1.41, "C8–C10": 1.45, "C10–C11": 1.52, "Mo1–O15": 1.92, "C10–O15": 1.39, "C16–C20": 1.49, "Mo1–O21": 2.36, "C20–O21": 1.31, "C20–C22": 1.39, "C22–C24": 1.41, "C24–C25": 1.49, "Mo1–O29": 2.04, "C24–O29": 1.29, "Mo1–O30": 2.08, "Mo1–O31": 1.69}, "bader_charge_e": -2.75, "bader_charges_e": {"Mo1": 2.07, "C2": 0.0, "C6": 0.49, "O7": -1.12, "C8": -0.17, "C10": 0.36, "C11": -0.02, "O15": -1.06, "C16": 0.01, "C20": 0.65, "O21": -1.19, "C22": -0.03, "C24": 0.75, "C25": 0.02, "O29": -1.1, "O30": -1.09, "O31": -0.74, "O32": -1.07}, "work_function_eV": {"the_layer_alone": 5.01, "with_it": 4.24}, "wavenumbers_cm-1": "93i 9 45 58 72 90 96 115 121 131 139 151 162 163 168 183 193 204 219 224 240 249 260 267 291 308 344 354 380 389 394 406 436 442 456 464 503 508 518 533 554 583 600 609 651 747 804 860 874 911 922 932 948 962 974 978 988 1002 1008 1016 1059 1158 1162 1206 1258 1267 1330 1333 1342 1349 1354 1360 1387 1389 1394 1398 1416 1422 1432 1460 1471 1532 2602 2880 2917 2924 2935 2950 2966 3008 3015 3032 3036 3050 3054 3104", "to_the_nearest_spectators_Å": ["O32–O(l) 2.68", "H26–O(l) 2.73", "O30–O(l) 2.86"]}}, "notes": ["Some of the clean face's values are from a cell of another width."], "doubts": ["Some of these results are doubtful; see the notes after them."], "notes_on_the_results": {"doubts": ["In rev-vdW-DF2 1 of 4 starts of MoO2(acac)2* on the clean face didn't stay as they were. The lowest of those became MoO(acac)2* + O*, 0.04 eV below the given state, which may be short-lived."]}, "run_times": ["a search for a fragment's layers with the learned potential PET-MAD (137 atoms): 3,365 s on 16 vCPUs (AMD EPYC).", "anneals by molecular dynamics, and relaxations with a learned potential, and not DFT (108 atoms): 168 s on one shared H100.", "relaxations with a learned potential, and not DFT (108 atoms): 2 s on one shared H100.", "rev-vdW-DF2 relaxation of a slab in our DFT code, 4 runs (108 atoms): 84 to 111 s each on 16 vCPUs (AMD EPYC).", "rev-vdW-DF2 single point on a slab in our DFT code, with a search for lower electronic states, 2 runs (108 atoms): 61 to 362 s each on 16 vCPUs (AMD EPYC).", "a search for a fragment's poses with the learned potential PET-MAD (131 atoms): 2,301 s on 16 vCPUs (AMD EPYC).", "a search for a step's saddles with the learned potential PET-MAD, 2 runs (132 to 140 atoms): 5,237 to 8,383 s each on 16 vCPUs (AMD EPYC).", "a search for a fragment's poses among spectators with the learned potential PET-MAD (139 atoms): 1,574 s on 16 vCPUs (AMD EPYC).", "rev-vdW-DF2 search for a saddle and its ends in our DFT code, with the learned potential PET-MAD choosing the steps (140 atoms): 16,705 s on 16 vCPUs (AMD EPYC).", "a run of our DFT code that needed more memory, 2 runs (108 to 140 atoms): 223 to 247 s each on 16 vCPUs (AMD EPYC).", "rev-vdW-DF2 single point on a slab in our DFT code, with a search for lower electronic states, 2 runs (108 to 140 atoms): 267 to 793 s each on 32 vCPUs (AMD EPYC, Intel Xeon).", "r²SCAN+rVV10 single point on a slab in our DFT code, with a search for lower electronic states, 2 runs (108 to 140 atoms): 394 to 490 s each on 16 vCPUs (AMD EPYC).", "optB88-vdW single point on a slab in our DFT code, with a search for lower electronic states, 2 runs (108 to 140 atoms): 109 to 236 s each on 16 vCPUs (AMD EPYC).", "RPBE single point on a slab in our DFT code, with a search for lower electronic states, 2 runs (108 to 140 atoms): 138 to 473 s each on 16 vCPUs (AMD EPYC, Intel Xeon).", "rev-vdW-DF2 relaxation of a held top in our DFT code, with the learned potential PET-MAD choosing the steps (140 atoms): 454 s on 16 vCPUs (Intel Xeon).", "rev-vdW-DF2 force constants of an adsorbate by finite differences in our DFT code, 6 runs (140 atoms): 1,201 to 4,135 s each on 16 vCPUs (AMD EPYC, Intel Xeon)."]}